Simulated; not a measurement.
{"formula": "SrEuBr2F2", "space_group": "P4mm", "property": "electric field gradients and quadrupole couplings", "method": {"name": "r²SCAN+rVV10", "program": "dft", "known_error": "In our tests on 74 crystals, none a known magnet or with a U, 83 quadrupole couplings lay typically 10% from the measured ones, but small ones can be far off, and in four salts with nearly degenerate d orbitals Fe's Mössbauer splittings were mostly 1.6 to 3 times too large."}, "notes": ["The gradients are for atoms at rest. Vzz is the tensor's principal value of largest size. A coupling is the size of eQVzz/h, for the isotope's tabulated quadrupole moment Q (Stone, IAEA, INDC(NDS)-0833, 2021). A site's number counts its element's sites in the structure's order.", "Spin–orbit coupling is left out, which can move the gradients at and beside Eu. In our tests it moved some heavy elements' by next to nothing, and Bi's in Bi₂Se₃ by over half.", "We haven't compared a gradient at Eu with measurement, so the known error doesn't cover it.", "The gradients are those of the magnetic state, whose order, uneven filling of the orbitals or slight distortion can give a site a gradient or an asymmetry that the structure's symmetry forbids. Where it makes a site's atoms differ, the largest is given. An NQR line leaves out the hyperfine field of that order, which would split it.", "The remaining notes are on the crystal's structure and ground state.", "r²SCAN can make the volume of a compound of divalent Eu 5% too small.", "r²SCAN puts europium's filled 4f states too high, so the real gap may be much wider than r²SCAN's.", "r²SCAN+rVV10 can choose the wrong magnetic order, or give one to a crystal that really has none."], "caution": "The crystal's structure or ground state is in some doubt; see the notes after the results.", "structure": {"cell": {"a": 4.182, "c": 7.281}, "sites": [["Sr", "1a", 0, 0, 0], ["Eu", "1b", 0.5, 0.5, 0.3761], ["Br", "1a", 0, 0, 0.5352], ["Br", "1b", 0.5, 0.5, 0.8314], ["F", "2c", 0.5, 0, 0.1858]], "relaxed_in": "r²SCAN+rVV10", "starting_structure": "a calculated one, made by putting other elements into a structure from the Materials Project or the Crystallography Open Database and relaxing it with the learned potential PET-OMat"}, "values": {"sites": {"Sr": {"Vzz_1e21_V_per_m2": 2.54, "asymmetry": 0.0, "isotope": "87Sr", "quadrupole_coupling_size_MHz": 18.7, "highest_NQR_line_MHz": 3.12}, "Eu": {"Vzz_1e21_V_per_m2": 4.97, "asymmetry": 0.0, "isotope": "151Eu", "quadrupole_coupling_size_MHz": 109, "highest_NQR_line_MHz": 32.6}, "Br1": {"Vzz_1e21_V_per_m2": -3.32, "asymmetry": 0.0, "Vzz_axis": "along c (towards a neighbouring Sr)", "isotope": "79Br", "quadrupole_coupling_size_MHz": 24.8, "highest_NQR_line_MHz": 12.4}, "Br2": {"Vzz_1e21_V_per_m2": -1.98, "asymmetry": 0.0, "Vzz_axis": "along c (towards a neighbouring Eu)", "isotope": "79Br", "quadrupole_coupling_size_MHz": 14.8, "highest_NQR_line_MHz": 7.39}, "F": {"Vzz_1e21_V_per_m2": 0.49, "asymmetry": 0.19}}}, "ground_state": {"method": "r²SCAN+rVV10", "program": "dft", "energy_above_hull_meV_per_atom": 0, "magnetic_order": "ferromagnetic", "kind_of_order_is_decided_in_this_method": false}, "notes_on_the_results": {"notes": ["By Löwdin's projections, Br1's p orbital along the axis of Vzz holds 1.81 electrons, and the two across it 1.78 each on average; Br2's p orbital along the axis of Vzz holds 1.80 electrons, and the two across it 1.80 each on average. These counts move charge from anions to cations, so they compare only between sites with like neighbours, and to about 0.03 electron. In our tests an imbalance of under 0.2 electron followed the gradient poorly.", "The remaining notes are on the crystal's structure and ground state.", "The crystal's relaxation moved far from the starting structure.", "The crystal's strongest bonds, judged by their lengths, formed layers before its relaxation, and now form a three-dimensional network.", "The magnetic order is undecided, since the lowest states are too close to rank with confidence.", "The gap depends on the order: in r²SCAN+rVV10 and on the same k-points, another state, with opposed spins and no net moment, has a gap that is 0.12 eV wider."]}, "run_times": {"this_property": ["r²SCAN+rVV10 single point with electric field gradients (6 atoms, 300 k-points, spin-polarised): 76 s on 4 vCPUs (Intel Xeon).", "r²SCAN+rVV10 single point (6 atoms, 300 k-points, spin-polarised): 79 s on 4 vCPUs (Intel Xeon).", "Together these used 10 vCPU-minutes."]}}